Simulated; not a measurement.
{"formula": "Cu3CdTi4O12", "space_group": "Im-3", "property": "relaxed structure and ground state", "method": {"name": "revPBE", "program": "dft", "in_general": "The crystal is relaxed with density functional theory in a plane-wave PAW code, using revPBE, a GGA functional, with spin. DFT starts from a learned potential's guess (PET-MAD or PET-OMat) where that lies near the starting structure, and from the starting structure too where the guess goes far. A few collinear magnetic orders are tried wherever a moment survives, and the relaxation keeps the starting symmetry unless such an order lowers it. All this is at 0 K, for perfectly ordered crystals, without zero-point energy, spin–orbit coupling, a Hubbard U or long-range dispersion forces."}, "values": {"volume_Å3_per_atom": 10.55, "density_g_per_cm3": 5.4, "formation_energy_eV_per_atom": -1.888, "band_gap_eV": 0.54, "least_direct_gap_eV": 0.64, "magnetic_order": "antiferromagnetic", "net_spin_moment_μB_per_formula_unit": 0.0, "largest_atomic_spin_moment_μB": 0.56}, "structure": {"cell": {"a": 7.501}, "sites": [["Cu", "6b", 0, 0.5, 0.5], ["Cd", "2a", 0, 0, 0], ["Ti", "8c", 0.25, 0.25, 0.25], ["O", "24g", 0, 0.179, 0.3043]], "relaxed_in": "revPBE", "starting_structure": "a measured one from the Crystallography Open Database", "before_relaxation": {"space_group": "Im-3", "cell": {"a": 7.39}, "sites": [["Cu", "6b", 0, 0.5, 0.5], ["Cd", "2a", 0, 0, 0], ["Ti", "8c", 0.25, 0.25, 0.25], ["O", "24g", 0, 0.173, 0.306]]}}, "measured": ["Measured at an unlisted temperature: a = 7.390 Å (Izvestiya Akademii Nauk SSSR, Neorganicheskie Materialy 27, 1991, 1991; COD 1536897). The relaxed volume is 4.6% larger. In the measured cell, the relaxed fractional coordinates put every atom within 0.05 Å of its measured place."], "notes_on_the_results": {"notes": ["Relaxed Cu₃CdTi₄O₁₂: space group Im-3, 20 atoms in the primitive cell, 10.55 Å³ per atom, 5.40 g/cm³", "Neighbours: Cu has 8 O (4 at 1.99 and 4 at 2.82 Å) [CuO₄ square, angles 85 to 95°; 4 more O at 3.32 Å]. Cd has 12 O at 2.65 Å [CdO₁₂ icosahedron]. Ti has 6 O at 1.99 Å [TiO₆ octahedron]. O has 2 Cu at 1.99 and 2.82 Å, 2 Ti at 1.99 Å and 1 Cd at 2.65 Å. The shortest Cu–Ti distance is 3.25 Å, Cd–Ti 3.25 Å, Cu–Cu 3.75 Å, Cu–Cd 3.75 Å and Ti–Ti 3.75 Å.", "Formation energy: −1.888 eV per atom, from fcc Cu (space group Fm-3m), hcp Cd (space group P6_3/mmc), hcp Ti (space group P6_3/mmc) and O₂ molecules.", "Magnetism: antiferromagnetic, with no net moment. Spins are opposed in all of the Cu–Cu pairs at 3.75 Å and in none at 5.30 Å. The spins form alternating (111) layers, 2.2 Å apart. The moments within atomic spheres, whose radii are about 0.4 of each atom's shortest bond and so grow with it, are Cu ±0.56, O ±0.07 μB.", "This is the lowest state found from five collinear starts. On the structure relaxed from parallel spins, rougher runs with fewer k-points give the states these energies in meV per Cu, by the share of Cu–Cu pairs that are opposed: this order (all at 3.75 Å), −12.6; 1/3 at 3.75 Å, −10.7; parallel, 0; 2/3 at 3.75 Å, +4.5. With the full k-points, and relaxed only where that promised a gain, this state lies 12.6 meV per Cu below parallel spins. This order promised next to none, so its structure is the one to which the parallel start relaxed. The list leaves out the state without moments, which lies at +132.", "Band gap (revPBE): 0.54 eV, indirect. The least direct gap is 0.64 eV. That is in the zone of the magnetic cell, which is twice as large as the crystal's primitive cell and folds its bands."]}, "run_times": {"this_calculation": ["revPBE single point, 7 runs: from 10 s (20 atoms, 4×4×4 k-mesh, light settings) to 65 s (40 atoms, 32 k-points, spin-polarised, light settings) on 4 vCPUs (Intel Xeon), summing to 3.0 min.", "revPBE single point (40 atoms, 108 k-points, spin-polarised): 23 s on 16 vCPUs (Intel Xeon).", "revPBE relaxation (20 atoms, 6×6×6 k-mesh, spin-polarised, 5 steps): 8 s on 16 vCPUs (AMD EPYC).", "revPBE single point with band energies, 3 runs (40 atoms, 108 k-points, spin-polarised): from 17 s to 27 s (both of those: bands at 34 k-points) on 16 vCPUs, summing to 61 s.", "Together these used 37 vCPU-minutes."]}}